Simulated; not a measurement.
{"formula": "AgC5O3NH4S", "space_group": "C2", "property": "Seebeck coefficient against doping and temperature", "of": {"carriers": "holes"}, "method": {"name": "Boltzmann equation at a constant relaxation time, on HSE06's bands with spin–orbit coupling, as our own script fitted them to its levels and r²SCAN's", "program": "The DFT code and BoltzTraP2 26.3.1", "known_error": "In our only tests with gaps over 1 eV in r²SCAN, on three oxides and TiCoSb, whose gaps reach 2.2 eV, it fell short of all 14 measured coefficients, typically by a third."}, "notes": ["BoltzTraP2 interpolated the bands from 156 k-points that symmetry leaves distinct, and misses further points near the edges by about 1 meV.", "Each mass is that of one parabolic band with as many holes and the same conductivity or Seebeck coefficient.", "The values without an axis are for grains of all orientations side by side. In so low a symmetry the axes are the conductivity's principal ones, which are found anew at each doping and temperature.", "While one sign of carrier conducts, the coefficient depends on how the relaxation time changes with energy, and not on its length. The second set of values has scattering in proportion to the density of states, which in doped crystals missed measurements by more, nearly always falling short, and sometimes had the wrong sign.", "Doping only moves the Fermi level in the static crystal's bands, which is crude at 10²¹ per cm³. Phonon drag and polarons are left out, and whether the crystal can be so doped or so heated isn't calculated.", "The remaining notes are on the crystal's structure and ground state.", "r²SCAN+rVV10 puts Cu's and Ag's filled d levels too high, so such a compound's gap is typically 0.6 to 1.1 eV too narrow, and can close."], "caution": "Some of these results are doubtful; see the notes after them.", "structure": {"cell": {"a": 14.829, "b": 5.332, "c": 7.956, "beta": 95.23}, "sites": [["Ag", "2a", 0, 0, 0], ["Ag", "2b", 0, 0.1071, 0.5], ["C", "4c", 0.1434, 0.2584, 0.2575], ["C", "4c", 0.165, 0.8707, 0.3848], ["C", "4c", 0.2174, 0.5429, 0.7646], ["C", "4c", 0.2278, 0.2491, 0.1952], ["C", "4c", 0.2498, 0.3485, 0.6707], ["O", "4c", 0.0474, 0.6415, 0.6889], ["O", "4c", 0.0889, 0.2583, 0.8448], ["O", "4c", 0.1078, 0.6678, 0.9853], ["N", "4c", 0.1132, 0.075, 0.3532], ["H", "4c", 0.0988, 0.4172, 0.2314], ["H", "4c", 0.1358, 0.7252, 0.4582], ["H", "4c", 0.2092, 0.1828, 0.6425], ["H", "4c", 0.2499, 0.9005, 0.8817], ["S", "4c", 0.105, 0.528, 0.8264]], "relaxed_in": "r²SCAN+rVV10", "starting_structure": "a measured one from the Crystallography Open Database"}, "values": {"net_doping_per_cm3": [1e+18, 1e+19, 1e+20, 1e+21], "seebeck_coefficient_microvolt_per_K": {"300 K": [722, 524, 326, 126], "600 K": [775, 577, 378, 180], "900 K": [806, 607, 409, 210]}, "seebeck_coefficient_with_scattering_by_density_of_states_microvolt_per_K": {"300 K": [685, 487, 290, 107], "600 K": [801, 603, 406, 223], "900 K": [849, 650, 452, 259]}, "seebeck_coefficient_by_axis_microvolt_per_K": {"best conducting": {"300 K": [714, 515, 329, 131], "600 K": [794, 595, 397, 203], "900 K": [830, 632, 434, 237]}, "second": {"300 K": [725, 527, 316, 115], "600 K": [754, 555, 356, 153], "900 K": [774, 575, 376, 173]}, "third": {"300 K": [747, 549, 350, 151], "600 K": [776, 577, 378, 173], "900 K": [788, 589, 390, 186]}}, "conductivity_over_relaxation_time_1e18_per_ohm_m_s": {"300 K": [0.0042, 0.042, 0.41, 3.3], "600 K": [0.0024, 0.024, 0.24, 2.1], "900 K": [0.0018, 0.018, 0.18, 1.7]}, "conductivity_over_relaxation_time_by_axis_1e18_per_ohm_m_s": {"best conducting": {"300 K": [0.0057, 0.056, 0.55, 4.5], "600 K": [0.0034, 0.034, 0.34, 3.1], "900 K": [0.0029, 0.029, 0.29, 2.8]}, "second": {"300 K": [0.0056, 0.056, 0.55, 4.3], "600 K": [0.0029, 0.029, 0.28, 2.4], "900 K": [0.0019, 0.019, 0.19, 1.7]}, "third": {"300 K": [0.0014, 0.014, 0.14, 1.2], "600 K": [0.00089, 0.0089, 0.088, 0.79], "900 K": [0.00065, 0.0065, 0.064, 0.58]}}, "fermi_level_below_the_valence_band_top_eV": {"300 K": [-0.17, -0.11, -0.05, 0.02], "600 K": [-0.39, -0.27, -0.15, -0.02], "900 K": [-0.62, -0.44, -0.26, -0.07]}, "conductivity_mass_in_electron_masses": {"300 K": [6.7, 6.7, 6.8, 8.5], "600 K": [12, 12, 12, 14], "900 K": [15, 15, 16, 17]}, "seebeck_mass_in_electron_masses": {"300 K": [5.9, 5.9, 5.8, 4.8], "600 K": [4.4, 4.4, 4.4, 4.0], "900 K": [3.7, 3.7, 3.7, 3.5]}, "highest_power_factor_over_relaxation_time_1e10_W_per_m_K2_s": {"300 K": 6.6, "600 K": 6.8, "900 K": 7.4}, "doping_at_that_power_factor_per_cm3": {"300 K": 4e+20, "600 K": 8e+20, "900 K": 1e+21}, "seebeck_coefficient_at_that_power_factor_microvolt_per_K": {"300 K": 197, "600 K": 196, "900 K": 210}, "gap_of_these_bands_eV": 3.71}, "ground_state": {"method": "r²SCAN+rVV10", "program": "dft", "energy_above_hull_meV_per_atom": 286, "magnetic_order": "none"}, "notes_on_the_results": {"notes": ["The holes are so heavy that they may hop rather than move in bands, which the calculation assumes.", "The bands are r²SCAN's, corrected by a fit to HSE06's own levels at 48 k-points. Near the edges the fit misses a point that is left out of it by about 11 meV, on average.", "The bands have a gap of 3.71 eV, against a gap of 2.50 eV in r²SCAN with spin–orbit coupling.", "Within 0.3 eV of their top, the valence bands have maxima at a point near k = (0, 0.36, 0.5) (2 valleys), at the zone-boundary point k = (0.5, 0.5, −0.5) (one valley, 0.14 eV lower) and at a point near k = (0.99, 0.35, 0) (2 valleys, in one spin–orbit branch, 0.14 eV lower). Here k is in the reciprocal axes of the conventional cell. Valleys with a barrier of under 15 meV between them count as one. Where the coupling parts the spins, a valley that is named for a point may lie beside it.", "The highest power factor is sought among the dopings of 10¹⁷ to 10²¹ per cm³ that give the coefficient the carriers' own sign, and leave the Fermi level within 0.5 eV of the gap. At 900 K it is still rising at one of those limits."]}, "run_times": {"this_property": ["r²SCAN single point (30 atoms, 36 k-points): 23 s on 4 vCPUs (AMD EPYC).", "r²SCAN single point (30 atoms, 144 k-points): 16 s on 16 vCPUs (AMD EPYC).", "r²SCAN single point with band energies, 3 runs (30 atoms, 36 k-points): from 10 s (bands at 15 k-points) to 21 s (bands at 78 k-points) on 16 vCPUs (AMD EPYC), summing to 45 s.", "r²SCAN+SOC single point with band energies, 5 runs (30 atoms, 36 k-points): from 15 s (bands at 6 k-points) to 64 s (bands at 64 k-points) on 16 vCPUs (AMD EPYC), summing to 3.7 min.", "Gaussian-process model of a hybrid's correction to the bands, 4 runs: 1 to 2 s each on 4 vCPUs (Intel Xeon), summing to 6 s.", "HSE06+SOC single point with band energies, 3 runs (30 atoms, 15 k-points, light settings): from 2.9 min (bands at 12 k-points) to 5.8 min (bands at 18 k-points) on 16 vCPUs (AMD EPYC), summing to 12 min.", "BoltzTraP2, band interpolation and Boltzmann transport (30 atoms, 16 bands, 156 irreducible k-points): 4 s on 4 vCPUs (Intel Xeon).", "BoltzTraP2, band interpolation and search for valleys (30 atoms, 16 bands, 156 irreducible k-points): 2 s on 4 vCPUs (Intel Xeon).", "Together these used 4.5 vCPU-hours."]}}